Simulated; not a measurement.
{"material": "amorphous AlTaO₄ on monolayer MoS₂", "family": "amorphous insulators on monolayer channels", "design": {"channel": "MoS2", "host": "Ta", "guest": "Al", "share": 0.5, "nitrogen": 0}, "what": "one periodic stack of amorphous AlTaO₄ and monolayer MoS₂, with two interfaces", "formula": "Al20Mo12Ta20H8O84S24", "method": "A stack is periodic, with one perfect trigonal prismatic sheet of 12 formula units between the two faces of a film of the insulator. The film was melted and quenched alone by the learned potential PET-MAD, with every mass set to 25 u, and four hydrogens on each face, which extra anions balance (two H₂O in an oxide). Restraints kept it within 21 Å, the anions apart, and each hydrogen on an anion near its face. That potential, with D3's dispersion, laid the sheet on the film and set the stack's height. Then r²SCAN+rVV10 relaxed its atoms for up to about eight steps at Γ, and r²SCAN at one other k-point lined up the sheet and the film's middle by the potentials at their atoms. The insulator's edges are medians over 6 cells of the glass alone, which PET-MAD quenched and r²SCAN relaxed. They are from PBE0 with 1/ε∞ of exact exchange, in one snapshot of PET-MAD's zero-point and 300 K vibrations. The sheet is cut from the 2H crystal, as r²SCAN+rVV10 relaxes that. Its edges are the free sheet's in HSE06, each moved as spin–orbit coupling moves r²SCAN's. The code is our DFT code, but for the crystal, the spin–orbit shifts and the glass's ε∞, which are VASP's.", "check_against_measurements": {"summary": "This method failed its check, against 20 barriers for holes by photoemission on MoS₂ and WS₂ of one or more layers. A change of insulator was 1.31 eV off (root mean square), where 0.5 was allowed and predicting no change gives 1.28. The values were 1.0 eV off, and the worst, one each of TiO₂ and ZnO, 2.5 eV. Three changes of channel on silica were 0.95 eV off, against 0.57. Six conduction edges by internal photoemission were from 0.4 eV too low to 1.4 eV too high. These figures are from before hydrogen was tethered to the anions in the melt. The channel's gap, which the barrier for electrons subtracts, is unchecked, as are the density, the permittivity and the bonds.", "properties": {}}, "caveats": ["The barriers rest on the dipoles of the film's faces, which the potential and the assumed amount of hydrogen set, and the standard errors leave that out. The potential feels no long-range field, and nothing keeps a film unpolarised. So a stack's barriers are for the film's middle, between faces whose own can differ by 2 eV. An insulator that is grown on a sheet may meet it quite differently, and its screening of the sheet's gap isn't included.", "A stack has a gap if r²SCAN gives it over 0.3 eV at its one k-point. The others are averaged in, and the mean is unsound if they are the majority.", "By our own rule, a cell is partly crystallised if its cations' strongest Bragg peak is over half a perfect crystal's. Glassy ones have 0.15 to 0.4 of it, and some lie between.", "The hybrid's gaps of these glasses can miss those of real films by about 2 eV either way. Silica's is 9.9 eV against a measured 8.9 (Afanas'ev and Stesmans, 2000).", "The quick quench leaves defects in some films, such as molecules of water, or silicon with under four anions."], "against_photoemission": "This very pair wasn't compared. In the check's Al₂O₃ on monolayer MoS₂, the insulator's conduction edge over the channel's valence edge is 0.31 eV above one group's measured value, and the barrier for holes is 0.61 eV below one group's measured value. In the check's Al₂O₃ on multilayer MoS₂, the barrier for holes is within 0.1 eV of the median of 2 series of measurements (whose values span 0.0 eV). In the check's Al₀.₅₇Hf₀.₄₃O₁.₇₂ on multilayer MoS₂, the barrier for holes is 0.18 eV below one group's measured value. In the check's Al₀.₇₁Hf₀.₂₉O₁.₆₅ on multilayer MoS₂, the barrier for holes is 0.25 eV below one group's measured value. This design may miss by another amount.", "this_stack": {"electron_barrier_ev": 0.973, "hole_barrier_ev": 3.3, "r2scan_gap_at_one_k_point_ev": 1.721}, "mean_of_all_stacks": {"electron_barrier_ev": 1.552, "hole_barrier_ev": 2.721, "percent_with_a_gap": 100.0}, "partly_crystallised": false, "strongest_bragg_peak_of_the_cations": 0.227, "closest_pair_across_without_hydrogen": {"atoms": "S–O", "angstrom": 2.84}, "hydrogens_on_no_anion": 0, "oxygens_with_two_or_more_hydrogens": 1, "quench_ps": 14.4, "structure_from_learned_potential": {"lattice_angstrom": [[11.0, 0.0, 0.0], [-5.5, 9.526, 0.0], [0.0, 0.0, 26.34]], "sites_fractional": [["Mo", 0.1889, 0.6781, 0.0535], ["S", 0.8539, 0.3429, 0.9951], ["S", 0.8548, 0.3446, 0.1128], ["Mo", 0.3562, 0.0113, 0.0554], ["S", 0.0218, 0.6792, 0.9946], ["S", 0.023, 0.68, 0.1116], ["Mo", 0.1887, 0.1777, 0.0545], ["S", 0.8541, 0.8442, 0.995], ["S", 0.8537, 0.8437, 0.113], ["Mo", 0.3546, 0.511, 0.0539], ["S", 0.0215, 0.1771, 0.9953], ["S", 0.0205, 0.1774, 0.1131], ["Mo", 0.5212, 0.8442, 0.0544], ["S", 0.1878, 0.5103, 0.9948], ["S", 0.1879, 0.5114, 0.1128], ["Mo", 0.5215, 0.3446, 0.0543], ["S", 0.1919, 0.012, 0.9965], ["S", 0.1875, 0.0109, 0.1139], ["Mo", 0.6871, 0.6772, 0.054], ["S", 0.3547, 0.3439, 0.9952], ["S", 0.3552, 0.3456, 0.1133], ["Mo", 0.8533, 0.0102, 0.0541], ["S", 0.5208, 0.6779, 0.9951], ["S", 0.521, 0.6772, 0.1131], ["Mo", 0.6872, 0.1771, 0.0545], ["S", 0.3562, 0.8464, 0.9955], ["S", 0.3543, 0.843, 0.1137], ["Mo", 0.8545, 0.5112, 0.0536], ["S", 0.521, 0.1773, 0.9958], ["S", 0.5224, 0.1795, 0.1138], ["Mo", 0.0218, 0.8454, 0.0538], ["S", 0.6869, 0.5106, 0.9949], ["S", 0.6886, 0.5121, 0.1131], ["Mo", 0.0212, 0.344, 0.054], ["S", 0.6868, 0.011, 0.9954], ["S", 0.6874, 0.0106, 0.1135], ["O", 0.8037, 0.751, 0.355], ["O", 0.3847, 0.1236, 0.5457], ["O", 0.0712, 0.5587, 0.6985], ["Al", 0.9584, 0.7779, 0.7736], ["O", 0.3887, 0.8457, 0.6567], ["Al", 0.6596, 0.9551, 0.7611], ["O", 0.0523, 0.4635, 0.7853], ["O", 0.0284, 0.2818, 0.7037], ["O", 0.6808, 0.7425, 0.2506], ["Al", 0.2151, 0.3301, 0.8223], ["O", 0.2655, 0.9416, 0.4726], ["O", 0.1059, 0.025, 0.9017], ["O", 0.3809, 0.9105, 0.3195], ["O", 0.8407, 0.0545, 0.7476], ["O", 0.4637, 0.2518, 0.7296], ["O", 0.1461, 0.1611, 0.5108], ["Ta", 0.2261, 0.4879, 0.3068], ["O", 0.8367, 0.243, 0.3115], ["Ta", 0.4828, 0.4962, 0.4436], ["Ta", 0.7851, 0.5605, 0.3694], ["Al", 0.0003, 0.0599, 0.4628], ["Ta", 0.4489, 0.0185, 0.5006], ["Al", 0.7553, 0.5041, 0.6043], ["O", 0.8546, 0.4016, 0.491], ["Ta", 0.0253, 0.5399, 0.5361], ["O", 0.3432, 0.2796, 0.8261], ["O", 0.5709, 0.7954, 0.7318], ["Ta", 0.3371, 0.1478, 0.7806], ["O", 0.6342, 0.0572, 0.4625], ["O", 0.652, 0.3325, 0.5726], ["Ta", 0.413, 0.7756, 0.3483], ["Ta", 0.8084, 0.762, 0.5259], ["O", 0.1138, 0.7854, 0.2823], ["O", 0.8256, 0.3591, 0.7339], ["O", 0.6337, 0.0639, 0.7178], ["Al", 0.0021, 0.6078, 0.2659], ["O", 0.3593, 0.9699, 0.7457], ["O", 0.5559, 0.2258, 0.4732], ["O", 0.9241, 0.8683, 0.5825], ["O", 0.08, 0.4971, 0.2742], ["O", 0.279, 0.7694, 0.8698], ["Ta", 0.9937, 0.844, 0.6473], ["O", 0.4167, 0.8403, 0.5159], ["O", 0.5108, 0.6151, 0.8145], ["Al", 0.9961, 0.0501, 0.7643], ["O", 0.8992, 0.1188, 0.5066], ["O", 0.0814, 0.1324, 0.4015], ["O", 0.5627, 0.9502, 0.815], ["O", 0.8347, 0.9991, 0.314], ["O", 0.3833, 0.6584, 0.2854], ["O", 0.8687, 0.2303, 0.4091], ["Al", 0.959, 0.5392, 0.7524], ["O", 0.5044, 0.1321, 0.646], ["Al", 0.336, 0.7137, 0.4681], ["O", 0.6004, 0.7968, 0.3584], ["O", 0.3971, 0.8232, 0.4146], ["O", 0.9747, 0.8878, 0.4739], ["O", 0.191, 0.6312, 0.5829], ["Al", 0.7291, 0.8028, 0.4061], ["O", 0.171, 0.0968, 0.7491], ["O", 0.3358, 0.0268, 0.8351], ["O", 0.3989, 0.6001, 0.4583], ["O", 0.0047, 0.5361, 0.8857], ["O", 0.3321, 0.3468, 0.4099], ["O", 0.8573, 0.5439, 0.3089], ["O", 0.7061, 0.8555, 0.529], ["Al", 0.5233, 0.2981, 0.5286], ["O", 0.6154, 0.0679, 0.5547], ["Ta", 0.213, 0.9404, 0.3253], ["O", 0.6879, 0.6835, 0.4568], ["O", 0.8336, 0.6054, 0.7507], ["O", 0.8211, 0.6638, 0.6496], ["Al", 0.4652, 0.0008, 0.6917], ["O", 0.7973, 0.2131, 0.6351], ["Al", 0.144, 0.4504, 0.7269], ["Al", 0.7133, 0.5613, 0.7015], ["O", 0.1549, 0.6601, 0.4746], ["Ta", 0.2235, 0.6785, 0.6511], ["O", 0.2496, 0.5881, 0.3668], ["Ta", 0.836, 0.2156, 0.7039], ["Ta", 0.9239, 0.1352, 0.3631], ["O", 0.8297, 0.0042, 0.8904], ["O", 0.1626, 0.0277, 0.6304], ["Ta", 0.1578, 0.5844, 0.8414], ["Ta", 0.252, 0.2283, 0.3506], ["O", 0.9268, 0.6357, 0.4172], ["Al", 0.0519, 0.2447, 0.5378], ["O", 0.9708, 0.6909, 0.5173], ["Ta", 0.3722, 0.8815, 0.811], ["O", 0.6639, 0.4169, 0.6616], ["O", 0.3007, 0.574, 0.6878], ["O", 0.1116, 0.7733, 0.6494], ["O", 0.7263, 0.3638, 0.3893], ["O", 0.5532, 0.5452, 0.7157], ["O", 0.1334, 0.8649, 0.3864], ["Ta", 0.7429, 0.27, 0.445], ["Al", 0.7139, 0.0135, 0.5151], ["O", 0.0648, 0.7061, 0.7908], ["O", 0.1323, 0.0534, 0.309], ["Al", 0.7318, 0.8176, 0.3079], ["O", 0.3592, 0.1401, 0.3517], ["Ta", 0.2315, 0.166, 0.5827], ["Ta", 0.0801, 0.7883, 0.4562], ["O", 0.8358, 0.9799, 0.4195], ["O", 0.593, 0.5076, 0.3837], ["O", 0.1135, 0.2366, 0.5977], ["O", 0.9335, 0.5803, 0.206], ["O", 0.4749, 0.4123, 0.5051], ["O", 0.3119, 0.6933, 0.783], ["O", 0.2653, 0.4238, 0.7638], ["Ta", 0.4458, 0.6084, 0.7473], ["Al", 0.4911, 0.2806, 0.6649], ["O", 0.9418, 0.9032, 0.8095], ["Al", 0.9792, 0.0222, 0.8633], ["O", 0.2216, 0.4647, 0.8623], ["O", 0.9137, 0.5055, 0.5922], ["O", 0.7093, 0.595, 0.5589], ["O", 0.328, 0.381, 0.3032], ["O", 0.0885, 0.2879, 0.3328], ["O", 0.0514, 0.1708, 0.82], ["O", 0.0805, 0.4075, 0.5239], ["O", 0.3899, 0.3012, 0.6169], ["Al", 0.648, 0.1868, 0.6032], ["O", 0.9633, 0.8798, 0.7154], ["H", 0.5875, 0.6668, 0.2444], ["H", 0.9138, 0.3224, 0.2938], ["H", 0.8914, 0.4876, 0.192], ["H", 0.7877, 0.2835, 0.3291], ["H", 0.7553, 0.9169, 0.9027], ["H", 0.4603, 0.5996, 0.8458], ["H", 0.9743, 0.5974, 0.8994], ["H", 0.188, 0.0281, 0.8874]]}, "structure_after_r2scan": {"lattice_angstrom": [[11.0, 0.0, 0.0], [-5.5, 9.526, 0.0], [0.0, 0.0, 26.34]], "sites_fractional": [["Mo", 0.202, 0.7131, 0.0485], ["S", 0.867, 0.3775, 0.9902], ["S", 0.8688, 0.3789, 0.108], ["Mo", 0.3694, 0.0463, 0.0498], ["S", 0.0352, 0.7135, 0.9891], ["S", 0.0367, 0.7151, 0.1072], ["Mo", 0.2024, 0.2126, 0.049], ["S", 0.866, 0.8779, 0.9904], ["S", 0.8692, 0.8793, 0.1085], ["Mo", 0.3682, 0.5456, 0.0489], ["S", 0.0351, 0.2116, 0.9895], ["S", 0.0356, 0.2126, 0.1082], ["Mo", 0.535, 0.8787, 0.0494], ["S", 0.2017, 0.5459, 0.9896], ["S", 0.2014, 0.5462, 0.1081], ["Mo", 0.5356, 0.3793, 0.0493], ["S", 0.205, 0.0471, 0.9904], ["S", 0.2014, 0.0458, 0.1085], ["Mo", 0.7014, 0.712, 0.0497], ["S", 0.3692, 0.3791, 0.9897], ["S", 0.3686, 0.3795, 0.1084], ["Mo", 0.8683, 0.0456, 0.0492], ["S", 0.5354, 0.7125, 0.9898], ["S", 0.5342, 0.7115, 0.1086], ["Mo", 0.7012, 0.2119, 0.0494], ["S", 0.3698, 0.8806, 0.9899], ["S", 0.3679, 0.878, 0.1086], ["Mo", 0.8691, 0.5465, 0.049], ["S", 0.5351, 0.2124, 0.9901], ["S", 0.5357, 0.2131, 0.109], ["Mo", 0.0355, 0.8803, 0.0484], ["S", 0.7019, 0.546, 0.99], ["S", 0.7028, 0.5457, 0.1087], ["Mo", 0.0353, 0.3788, 0.0488], ["S", 0.7012, 0.0455, 0.9901], ["S", 0.7017, 0.0453, 0.1087], ["O", 0.8026, 0.7386, 0.3543], ["O", 0.3924, 0.1148, 0.5441], ["O", 0.0679, 0.5384, 0.7009], ["Al", 0.9688, 0.8, 0.7651], ["O", 0.3889, 0.8329, 0.6649], ["Al", 0.643, 0.9605, 0.7849], ["O", 0.0468, 0.4671, 0.7914], ["O", 0.0139, 0.2572, 0.7219], ["O", 0.6788, 0.7274, 0.2509], ["Al", 0.2234, 0.3248, 0.8312], ["O", 0.2693, 0.9317, 0.4724], ["O", 0.0345, 0.9683, 0.9016], ["O", 0.3824, 0.9009, 0.3207], ["O", 0.8196, 0.0633, 0.7631], ["O", 0.451, 0.2465, 0.7284], ["O", 0.1481, 0.1511, 0.5096], ["Ta", 0.224, 0.4775, 0.3071], ["O", 0.8287, 0.2282, 0.316], ["Ta", 0.4836, 0.4831, 0.4437], ["Ta", 0.7863, 0.5499, 0.3694], ["Al", 0.0012, 0.0466, 0.4627], ["Ta", 0.4534, 0.0091, 0.4996], ["Al", 0.7565, 0.4921, 0.6055], ["O", 0.8626, 0.3963, 0.4922], ["Ta", 0.033, 0.5307, 0.5394], ["O", 0.3447, 0.2674, 0.8282], ["O", 0.565, 0.8011, 0.7527], ["Ta", 0.3151, 0.1382, 0.7771], ["O", 0.6371, 0.0464, 0.4628], ["O", 0.6544, 0.3177, 0.5758], ["Ta", 0.4133, 0.7651, 0.3489], ["Ta", 0.8078, 0.7478, 0.5243], ["O", 0.1134, 0.7729, 0.2846], ["O", 0.8217, 0.3644, 0.7398], ["O", 0.6189, 0.0637, 0.7308], ["Al", 0.0013, 0.5972, 0.2656], ["O", 0.3373, 0.9689, 0.7444], ["O", 0.5655, 0.2201, 0.4742], ["O", 0.9179, 0.8586, 0.5795], ["O", 0.0772, 0.4861, 0.2755], ["O", 0.2401, 0.7512, 0.8734], ["Ta", 0.9977, 0.8287, 0.6416], ["O", 0.4208, 0.832, 0.517], ["O", 0.5075, 0.5901, 0.8209], ["Al", 0.9993, 0.1036, 0.7644], ["O", 0.8987, 0.1017, 0.5075], ["O", 0.0825, 0.1207, 0.4018], ["O", 0.5041, 0.9509, 0.8219], ["O", 0.8347, 0.9876, 0.3148], ["O", 0.3819, 0.6484, 0.2862], ["O", 0.8756, 0.2186, 0.4123], ["Al", 0.9661, 0.55, 0.7541], ["O", 0.5044, 0.1198, 0.6483], ["Al", 0.3404, 0.704, 0.4692], ["O", 0.6005, 0.785, 0.3585], ["O", 0.4005, 0.8134, 0.4158], ["O", 0.9756, 0.8739, 0.4737], ["O", 0.1976, 0.6199, 0.586], ["Al", 0.7294, 0.7911, 0.4056], ["O", 0.1615, 0.1193, 0.7443], ["O", 0.258, 0.9932, 0.8307], ["O", 0.4046, 0.5916, 0.4592], ["O", 0.9904, 0.5132, 0.8862], ["O", 0.3287, 0.3375, 0.4106], ["O", 0.8559, 0.5315, 0.3089], ["O", 0.6996, 0.836, 0.5259], ["Al", 0.5321, 0.2909, 0.5298], ["O", 0.6232, 0.0584, 0.5558], ["Ta", 0.2132, 0.93, 0.3259], ["O", 0.6909, 0.6679, 0.4546], ["O", 0.8425, 0.6175, 0.7493], ["O", 0.8231, 0.6516, 0.6469], ["Al", 0.459, 0.9934, 0.6971], ["O", 0.7893, 0.1985, 0.6446], ["Al", 0.1398, 0.4402, 0.7351], ["Al", 0.7142, 0.5625, 0.7017], ["O", 0.1587, 0.6481, 0.4759], ["Ta", 0.2255, 0.6647, 0.6552], ["O", 0.2494, 0.5784, 0.3674], ["Ta", 0.8149, 0.2077, 0.7149], ["Ta", 0.9247, 0.1235, 0.364], ["O", 0.7728, 0.9719, 0.8624], ["O", 0.1749, 0.9989, 0.6188], ["Ta", 0.1577, 0.5625, 0.85], ["Ta", 0.2537, 0.2195, 0.3509], ["O", 0.928, 0.6265, 0.418], ["Al", 0.0495, 0.2266, 0.5397], ["O", 0.9797, 0.6833, 0.5198], ["Ta", 0.3112, 0.8592, 0.8112], ["O", 0.6583, 0.4127, 0.6632], ["O", 0.3003, 0.5624, 0.6957], ["O", 0.1111, 0.7524, 0.6526], ["O", 0.7371, 0.3552, 0.3902], ["O", 0.5635, 0.5655, 0.7178], ["O", 0.1376, 0.8553, 0.3876], ["Ta", 0.7514, 0.2632, 0.4468], ["Al", 0.7133, 0.9978, 0.5152], ["O", 0.0846, 0.7348, 0.7803], ["O", 0.1313, 0.0424, 0.3105], ["Al", 0.7316, 0.8066, 0.3073], ["O", 0.3603, 0.1312, 0.3521], ["Ta", 0.2364, 0.1533, 0.5795], ["Ta", 0.0832, 0.7753, 0.4572], ["O", 0.8375, 0.967, 0.4198], ["O", 0.5917, 0.4872, 0.3838], ["O", 0.1087, 0.2099, 0.5991], ["O", 0.9437, 0.584, 0.2052], ["O", 0.4761, 0.3982, 0.5049], ["O", 0.2995, 0.6768, 0.7906], ["O", 0.262, 0.4206, 0.7733], ["Ta", 0.4473, 0.6087, 0.7557], ["Al", 0.4891, 0.27, 0.6647], ["O", 0.9445, 0.9238, 0.7973], ["Al", 0.9458, 0.0042, 0.8565], ["O", 0.2298, 0.4524, 0.8739], ["O", 0.9152, 0.4916, 0.5937], ["O", 0.7129, 0.5776, 0.5563], ["O", 0.3277, 0.3711, 0.3037], ["O", 0.0886, 0.2771, 0.3337], ["O", 0.0511, 0.1785, 0.8276], ["O", 0.0795, 0.3914, 0.5284], ["O", 0.3921, 0.2893, 0.6148], ["Al", 0.6488, 0.1707, 0.6062], ["O", 0.9726, 0.8813, 0.7042], ["H", 0.5833, 0.6757, 0.2397], ["H", 0.8948, 0.2906, 0.2905], ["H", 0.8802, 0.4963, 0.1893], ["H", 0.8006, 0.2865, 0.3351], ["H", 0.7227, 0.9341, 0.8936], ["H", 0.4715, 0.5638, 0.8548], ["H", 0.9752, 0.5776, 0.9064], ["H", 0.1204, 0.9755, 0.8889]]}, "definitions": "The barrier for holes is the channel's valence edge less the insulator's, and that for electrons is the insulator's conduction edge less the channel's. By our own rule, the glass's valence edge passes over one filled level for every 20 anions, which in oxides usually puts it 0.2 to 0.7 eV under the highest, and with nitrogen can put it further. Its conduction edge passes over up to as many empty levels that are spread over fewer than ten atoms.", "run_times": ["r²SCAN and HSE06 on the channel in our DFT code, 2 runs (3 to 12 atoms): 8 to 30 s each on 16 vCPUs (AMD EPYC, Intel Xeon).", "melt, quench and vibrations of the glass with PET-MAD, 6 runs (108 atoms): 1,697 to 1,790 s each on 4 vCPUs (AMD EPYC).", "r²SCAN relaxation of the glass in our DFT code, 6 runs (108 atoms): 125 to 575 s each on 16 vCPUs (AMD EPYC).", "levels of the glass in our DFT code, once with HSE06 and twice with dielectric-dependent PBE0, 6 runs (108 atoms): 189 to 618 s each on 16 vCPUs (AMD EPYC, Intel Xeon).", "melt and quench of the film with PET-MAD, 16 runs (132 atoms): 754 to 1,590 s each on 4 vCPUs (Intel Xeon).", "relaxation of the sheet on the film with PET-MAD and D3, 16 runs (168 atoms): 228 to 507 s each on 4 vCPUs (AMD EPYC, Intel Xeon).", "r²SCAN+rVV10 relaxation of the stack in our DFT code, 16 runs (168 atoms): 55 to 116 s each on 16 vCPUs (AMD EPYC, Intel Xeon)."]}